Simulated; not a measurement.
{"formula": "BaPtAg2", "space_group": "R3m", "property": "optical response and colour of a metal", "method": {"name": "r²SCAN", "program": "dft", "known_error": "In our tests on 21 metals, its reflectance near 633 nm missed the measured one by 4 percentage points in the median, but by 19 to 28 in copper, TiN and AuAl₂, and in an earlier test by 38 in VN."}, "notes": ["The spectrum is that of independent particles, without local fields or spin–orbit coupling. The free electrons' damping isn't calculated, but taken as 0.1 eV. The transitions between bands are smeared by 0.1 eV, and their lifetimes, which would smooth peaks and dips, are left out.", "A reflectance is a flat surface's at normal incidence, and the colour is that of its mirror reflection in daylight. They and ε are means over polarisations. The film is free-standing and has that mean ε, and the sunlight is AM1.5G. The sphere is far smaller than the wavelength, and a value for a range is a mean over photon energy. The dip is the lowest clear local minimum from 390 to 750 nm, and its place is only rough.", "r²SCAN puts the filled d bands of Ag too high, so any transitions from them begin too low, in a true metal by some tenths of an eV.", "The lowest plasmon is taken as the first energy at which ε₁ rises through zero with an ε₂ under 2, or under 5 if that zero is sharp. The strongest peak of energy loss can lie far higher. Over 8 eV ε₁ often grazes zero, so the plasmon can be many eV wide, and another zero could have counted. Its energy hasn't been tested against measurement."], "values": {"unscreened_plasma_energy_of_free_electrons_eV": 4.53, "least_unscreened_plasma_energy_over_polarisations_eV": 2.83, "polarisation_of_plasmon_and_onset": "across c", "lowest_plasmon_eV": 19.99, "interband_onset_eV": null, "reflectance_percent": {"450 nm": 46, "550 nm": 42, "633 nm": 44, "650 nm": 44}, "permittivity_at_633_nm": {"ε1": 0.07, "ε2": 8.2}, "dip_in_reflectance": {"wavelength_nm": 520, "reflectance_percent": 41}, "interband_ε2": {"0.5 eV": 33, "0.75 eV": 24, "1 eV": 12, "1.25 eV": 9.4, "1.5 eV": 8.5, "2 eV": 7.9, "3 eV": 7.7, "5 eV": 3.8}, "colour_CIELAB": {"L*": 71, "a*": 3, "b*": -3, "C*": 5}, "sunlight_absorbed_by_an_opaque_piece_percent": 47, "daylight_through_a_10_nm_film_percent": 44, "width_of_hyperbolic_range_eV": 0.05, "absorption_of_a_small_sphere_in_water_um2_per_um3": {"400 to 700 nm": 21, "700 to 1350 nm": 8.0}, "mean_interband_ε2_from_800_to_2500_nm": 16}, "structure": {"cell": {"a": 4.711, "c": 16.173}, "sites": [["Ba", "3a", 0, 0, 0], ["Pt", "3a", 0, 0, 0.1942], ["Ag", "3a", 0, 0, 0.5109], ["Ag", "3a", 0, 0, 0.8069]], "relaxed_in": "r²SCAN", "starting_structure": "a calculated one from the Alexandria database"}, "ground_state": {"method": "r²SCAN", "program": "dft", "energy_above_hull_meV_per_atom": 102, "magnetic_order": "none"}, "notes_on_the_results": {"notes": ["The free electrons' plasma energy is 4.53 eV (5.2 across c and 2.8 along c). The plasmon is given for light polarised across c, where the crystal conducts best. That polarisation's ε₁ first rises through zero at 5.61 eV, but with an ε₂ of 2.2 that is too damped to count as a plasmon. With such a loss a zero counts only if its width is under a fifth of its energy, and this one's width is more than that energy. The lowest zero that is sharp, or has little loss, is the plasmon at 19.99 eV.", "Up to 8 eV, the mean ε₂ of the transitions between bands has a local peak of 11 at 2.6 eV. For light polarised across c, the ε₂ of the transitions between bands is already over 1 at 0.3 eV, the lowest energy that is looked at, so no onset is given. A clear window, in which it stays under 1 just above the plasmon, is looked for only where the plasmon lies under 5 eV.", "At 633 nm, by axis, ε is −3.9 + 9.9i across c and 8.0 + 4.8i along c. Depending on the polarisation, it reflects 52% across c and 27% along c, a contrast of 25 points.", "The absorption of a small sphere of it in water has no strong, clear peak between 0.5 and 5 eV, but rises to 94 μm² per μm³ by 5 eV. The sphere's plasmon needs ε₁ near −3.5 and a small ε₂.", "From 1.36 eV to 1.41 eV the crystal is hyperbolic: ε₁ is negative for one polarisation and positive for another, and in both larger in size than ε₂. The loss matters least at 1.39 eV, where ε is −12 + 12i across c and 5.0 + 4.8i along c. Its lower end is set by the positive ε₁, and just beyond it ε is 4.8 + 4.8i along c. Its upper end is set by the negative ε₁, and just beyond it ε is −12 + 12i across c."]}, "run_times": {"this_property": ["r²SCAN single point with independent-particle optics (4 atoms, 675 k-points, 74 bands, k·p interpolation between the k-points): 51 s on 4 vCPUs (Intel Xeon)."]}}